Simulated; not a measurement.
{"series": "Adatoms on Ru(0001) with Sn in a quarter of its top layer", "what_changes": "the adatom", "about": "These values are gathered from the members' own records, and the series may have further members that aren't given here. A pair of members is compared in the methods that have both. The methods disagree on it if two put it in opposite orders, each by more than any stated margin, and it's otherwise too close to tell if one is within that margin. Signs are counted likewise. A percentage is null where the mean size is within the margin. Agreement between methods doesn't show that they're right.", "quantities": [{"quantity": "barrier for hopping, in the easiest direction, in eV", "methods_and_checks": ["Plane-wave PAW in the DFT code. Sites and paths were searched on a learned potential that was corrected to each member's first method, and were converged in every semilocal one, while any hybrid's values are single points. A barrier for hopping is the highest saddle on the lowest route that was found from the adatom's lowest site to a copy of it, less that site's energy. On flat faces, mostly of metals, r²SCAN+rVV10's barriers have a median error of 26% against 87 measurements, which misses our mark of 20%. No strained, capped, alloyed or partly covered metal was among them."], "members": [{"member": "Co", "note": "Its own record lists a doubt.", "PBEsol": 0.861, "r²SCAN+rVV10": 0.729, "RPBE": 0.74}, {"member": "Cu", "note": "Its own record lists a doubt.", "PBEsol": 0.6, "r²SCAN+rVV10": 0.578, "RPBE": 0.515}, {"member": "Mo", "note": "Its own record lists a doubt.", "PBEsol": 1.681, "r²SCAN+rVV10": 1.65, "RPBE": 1.562}, {"member": "Ru", "note": "Its own record lists a doubt.", "PBEsol": 0.967, "r²SCAN+rVV10": 0.852, "RPBE": 0.85}, {"member": "W", "note": "Its own record lists a doubt.", "PBEsol": 1.947, "r²SCAN+rVV10": 1.97, "RPBE": 1.81}], "agreement": {"margin": 0.02, "all methods": {"on_each_member's_sign": {"agree": 5, "disagree": 0}, "on_each_pair's_order": {"agree": 10, "disagree": 0}}, "r²SCAN+rVV10 against PBEsol": {"on_each_member's_sign": {"agree": 5, "disagree": 0}, "on_each_pair's_order": {"agree": 10, "disagree": 0}, "mean_difference": -0.0554, "mean_absolute_difference_as_percent_of_the_mean_size": 5.3, "mean_absolute_difference_in_changes_between_members_as_percent_of_their_mean_size": 11.5}, "RPBE against PBEsol": {"on_each_member's_sign": {"agree": 5, "disagree": 0}, "on_each_pair's_order": {"agree": 10, "disagree": 0}, "mean_difference": -0.116, "mean_absolute_difference_as_percent_of_the_mean_size": 9.6, "mean_absolute_difference_in_changes_between_members_as_percent_of_their_mean_size": 3.1}}}, {"quantity": "adsorption energy, in eV", "methods_and_checks": ["Plane-wave PAW in the DFT code. Sites and paths were searched on a learned potential that was corrected to each member's first method, and were converged in every semilocal one, while any hybrid's values are single points. An adsorption energy is from the clean slab and the free atom, and is negative where the atom binds. Against 26 measured adsorption energies of metal atoms, nearly all on metals, r²SCAN+rVV10's median error is 26% (0.53 eV; always guessing the measured median gives 15%), and it binds too strongly in 21. That misses our mark of 10%."], "members": [{"member": "Co", "note": "Its own record lists a doubt.", "PBEsol": -4.451, "r²SCAN+rVV10": -3.662, "RPBE": -3.205}, {"member": "Cu", "note": "Its own record lists a doubt.", "PBEsol": -3.384, "r²SCAN+rVV10": -3.347, "RPBE": -2.57}, {"member": "Mo", "note": "Its own record lists a doubt.", "PBEsol": -5.608, "r²SCAN+rVV10": -4.374, "RPBE": -4.322}, {"member": "Ru", "note": "Its own record lists a doubt.", "PBEsol": -5.775, "r²SCAN+rVV10": -4.625, "RPBE": -4.338}, {"member": "W", "note": "Its own record lists a doubt.", "PBEsol": -7.083, "r²SCAN+rVV10": -6.086, "RPBE": -5.761}], "agreement": {"margin": 0.02, "all methods": {"on_each_member's_sign": {"agree": 5, "disagree": 0}, "on_each_pair's_order": {"agree": 9, "disagree": 0, "too_close_to_tell": 1}}, "r²SCAN+rVV10 against PBEsol": {"on_each_member's_sign": {"agree": 5, "disagree": 0}, "on_each_pair's_order": {"agree": 10, "disagree": 0}, "mean_difference": 0.841, "mean_absolute_difference_as_percent_of_the_mean_size": 16.0, "mean_absolute_difference_in_changes_between_members_as_percent_of_their_mean_size": 31.6}, "RPBE against PBEsol": {"on_each_member's_sign": {"agree": 5, "disagree": 0}, "on_each_pair's_order": {"agree": 9, "disagree": 0, "too_close_to_tell": 1}, "mean_difference": 1.22, "mean_absolute_difference_as_percent_of_the_mean_size": 23.2, "mean_absolute_difference_in_changes_between_members_as_percent_of_their_mean_size": 15.2}}}, {"quantity": "barrier for exchange with a surface atom, in eV", "methods_and_checks": ["Plane-wave PAW in the DFT code. Sites and paths were searched on a learned potential that was corrected to each member's first method, and were converged in every semilocal one, while any hybrid's values are single points. In an exchange the adatom takes a surface atom's place, and that atom becomes the adatom. On flat faces, mostly of metals, r²SCAN+rVV10's barriers have a median error of 26% against 87 measurements, which misses our mark of 20%. No strained, capped, alloyed or partly covered metal was among them."], "members": [{"member": "Mo", "note": "Its own record lists a doubt.", "PBEsol": 1.966, "r²SCAN+rVV10": 1.875, "RPBE": 1.717}, {"member": "W", "note": "Its own record lists a doubt.", "PBEsol": 2.089, "r²SCAN+rVV10": 1.985, "RPBE": 1.823}], "agreement": {"margin": 0.02, "all methods": {"on_each_member's_sign": {"agree": 2, "disagree": 0}, "on_each_pair's_order": {"agree": 1, "disagree": 0}}, "r²SCAN+rVV10 against PBEsol": {"on_each_member's_sign": {"agree": 2, "disagree": 0}, "on_each_pair's_order": {"agree": 1, "disagree": 0}, "mean_difference": -0.0975, "mean_absolute_difference_as_percent_of_the_mean_size": 4.8, "mean_absolute_difference_in_changes_between_members_as_percent_of_their_mean_size": 10.6}, "RPBE against PBEsol": {"on_each_member's_sign": {"agree": 2, "disagree": 0}, "on_each_pair's_order": {"agree": 1, "disagree": 0}, "mean_difference": -0.257, "mean_absolute_difference_as_percent_of_the_mean_size": 12.7, "mean_absolute_difference_in_changes_between_members_as_percent_of_their_mean_size": 13.8}}}]}